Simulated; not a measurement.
{"subject": "A step of wet etching: the Zn–O bond of Zn(OH)(H₂O)₂–OZn(OH)(H₂O)₂, attacked in water by H₃O⁺ (hydrolysis), with 3 further water molecules", "context": "The cluster is a free molecule that stands for one site of an oxide of In, Ga, Zn or Sn, such as IGZO or ITO, with no lattice to hold it. A metal starts with at most four neighbours here, fewer than it has in many solids, and so may react far more easily than its film. Its levels include its uptake of water, which is taken to be fast, so they aren't like for like with a nonmetal's. It can take up only the case's own few waters, which it shares with any second metal, so it may still have too few. The etchant is met in acid baths. Clusters and etchants are crossed systematically, so this needn't be a workable etch, and one step's rate isn't a film's etch rate.", "cluster_smiles": "[OH][Zn](<-[OH2])(<-[OH2])[O:2][Zn:1]([OH])(<-[OH2])<-[OH2]", "etchant_smiles": "[OH3+:3]", "numbered_atoms": "1 is the centre, 2 leaves it, and 3 or an atom like it attacks. Protons on N, O, S and halogens are free to move, so the names are of the starting forms.", "total_charge": 1, "method": {"search": "A learned potential (OrbMol-v2), with a correction for the solvent that we fitted to DFT, searched at random for the complexes, intermediates and saddles, with protons passing directly or by way of the other molecules. It kept only paths on which the named etchant breaks the named bond, though a water may bind the centre too, and which leave the cluster's other bonds whole. So an attack by another of the molecules, on another bond or on a capping group may be faster. It also left out structures with a further bridge to a metal, which can be much lower. Most of that search ran on a quicker network that we taught to copy the potential, which then refined the lowest. A second search tried more of the waters on each metal, and other ways of sharing them and their protons, at the minima and saddles of the likelier paths, and a third did so again at those that then seemed to decide the barrier. DFT converged those that seemed clearly lower, and ωB97M-V chose among them. B3LYP-D4 binds each of a metal's ligands about 10 kJ/mol more weakly than ωB97M-V. That, and its liking for H₃O⁺, were then allowed for in choosing those forms, the paths and the side wells. All structures are closed shells, so no path by way of radicals, or of the solid's own electrons and holes, was searched.", "structures_and_vibrations": "B3LYP-D4 in PySCF, in a C-PCM continuum of water with SMD's radii (but at least 2 Å for metals), then converged the lowest candidates, followed each saddle downhill to both its ends by relaxations in short steps, and gave the vibrations, by differences of its forces. Its basis is def2-SVP on H to F, and def2-TZVP on heavier atoms without the main groups' f functions, with diffuse functions on N, chalcogens and halogens. Every structure, vibration and energy here is from DFT or beyond. ", "energies": "Final energies are single points by PySCF, in the def2-TZVPD basis with density fitting, in SMD's continuum of water at 25 °C, with SMD18's radii for Br and I and at least 2 Å for each metal. Elements past Kr have def2's scalar-relativistic core potentials, and there is no other relativity, no spin–orbit coupling and no counterpoise correction. The second continuum is C-PCM, with 1.2 times the van der Waals radii (1.32 Å for H, and at least 2.4 Å for metals) and no surface tensions. The values in a vacuum are on the same structures. There most ions with two or more negative charges don't bind their last electrons, which only the basis holds in. CCSD(T) is a composite estimate of its basis limit in a vacuum, with ωB97M-V's solvation energy added: Hartree–Fock in quadruple zeta, MP2's correlation extrapolated from triple and quadruple zeta (both by PySCF), and Psi4's DLPNO-CCSD(T) less its local MP2 in triple zeta, with its normal cut-offs, but for a tight one on pairs and looser ones on triples. The bases are jun-cc-pV(n+d)Z for H, B to F and Al to Cl, cc-pwCVnZ for the d block, and aug-cc-pwCVnZ less its highest diffuse shell for the heavier p block, with core potentials from Cu on. The d block's outer cores and the heavier p block's d shells are correlated, and other cores are frozen. On 14 small reactions of ours, the local approximation was 0.014 eV (0.6% of their mean size) from canonical CCSD(T) on average, and at most 0.04 eV (3%), and bound every complex a little too weakly.", "charges_and_bond_orders": "Charges, Wiberg's bond orders (both in intrinsic atomic orbitals) and frontier levels are ωB97M-V's in SMD. Atoms are numbered by their lines in that point's own structure, and angles are in degrees.", "free_energies": "A free energy adds to each method's energy the zero-point and thermal terms of a rigid rotor and harmonic oscillator, with Grimme's free-rotor entropy for soft modes, at 1 mol/L. Each state is the lowest arrangement that was found for it, with no symmetry number or entropy of conformers, so values are for one bond. Changes of conformer and of hydrogen bonds, the moves of protons away from an intermediate's centre or within the reactants' and products' complexes, and a metal's uptake of water are all taken to be fast.", "barriers_and_rates": "The barrier is the largest rise in free energy along the path, from the separate reactants, their complex, or any intermediate that is reached before that rise's top. B3LYP-D4, with estimated thermal terms, judges which minima off the path are so reached. But where such a minimum seemed deep enough to raise the barrier, and its way in lay within about 30 kJ/mol of that top, ωB97M-V at 25 °C settles it for all methods. Every method's barrier is along the path that is lowest by ωB97M-V, which needn't be its own lowest. Rates are Eyring's, with no tunnelling or recrossing. The continuum is that of pure water at 25 °C at every temperature, which is a rough stand-in for a hot or concentrated bath, and its own entropy is counted in the energy. Bringing molecules together costs a gas's entropy here, so a barrier from the separate reactants probably grows too fast with temperature, by roughly 15 kJ/mol in 100 K, and these rates give no reliable activation energy."}, "known_errors": "These calculations missed their check against measurements, in every method. On 31 measured rates of molecules in water, ωB97M-V's barriers are 13 kJ/mol (17%) off on average, which is over a hundredfold in rate. It orders 49 of 53 clearly different pairs of molecules' rates rightly, but its differences are about as far off as the measured ones are large. Against 19 etch rates of Si, Ge and their compounds, each taken as one site's barrier, it's 27 kJ/mol (30%) off, and orders only 16 of 21 clear pairs rightly, so it doesn't predict selectivities. Its 22 activation energies are 30 kJ/mol (51%) too low on average. No molecule tested an oxidation, fluoride's attack on Si, or any bond of Si or Ge but Si–O, and nothing tested HfO₂, ZrO₂, a low-k film or any III–V compound but AlN. For metals, ωB97M-V's barriers are 15 kJ/mol (29%) too low on average for eight exchanges on dissolved Al and Ga. Against nine etch rates of metals' oxides they are 44 (54%) too low, and order only 8 of 14 clear pairs rightly. Water's own path also runs in such a bath, so a barrier above water's doesn't mean that this etchant slows the step. In our own tests, three new searches in place of the one, with an earlier and less thorough way of following them up, moved 102 barriers by 4 kJ/mol (6%) on average, 13 of them by over 10, and by at most 26. Converging and vibrating the structures again in a triple-zeta basis on every atom moved 21 smaller cases' barriers by 1.2 kJ/mol (1.4%) on average, and by at most 4. The forces leave out the grid's response. Adding it, on a finer grid, moved 34 structures' free energies by 0.3 kJ/mol on average (0.4% of a typical barrier), and by at most 3.", "separate_reactants": {"about": "The zero of every level is the cluster alone at 1 mol/L, and the etchant together with its waters at 1 mol/L, each in the continuum. The cluster's form has OH(Zn) and OH(Zn)(Zn) in place of the named form's O(Zn)(Zn) and OH₂(Zn), since none was found that is clearly lower by ωB97M-V. Its metal has taken up no more water there, so the other levels include any that it then binds.", "cluster": {"centre": "Zn6", "centre's_charge": 1.54, "centre's_neighbours": [{"atoms": "Zn6–O5", "group": "OH(Zn), which leaves", "length_ang": 2.0, "bond_order": 0.16, "charge": -1.17, "hydrogen_bonds_accepted": 0}, {"atoms": "Zn6–O7", "group": "OH", "length_ang": 1.952, "bond_order": 0.21, "charge": -1.08, "hydrogen_bonds_accepted": 1, "angle_from_the_leaving_atom": 105}, {"atoms": "Zn6–O8", "group": "OH₂", "length_ang": 2.078, "bond_order": 0.12, "charge": -0.81, "hydrogen_bonds_accepted": 0, "angle_from_the_leaving_atom": 111}, {"atoms": "Zn6–O9", "group": "OH", "length_ang": 1.949, "bond_order": 0.21, "charge": -1.08, "hydrogen_bonds_accepted": 1, "angle_from_the_leaving_atom": 101}], "highest_filled_eV": -10.229, "lowest_empty_eV": 0.43, "imaginary_modes_counted_as_real_per_cm": ["68i"]}, "etchant_with_its_waters": {"molecules": "H₃O⁺ + 3 H₂O", "highest_filled_eV": -12.24, "imaginary_modes_counted_as_real_per_cm": ["30i"]}}, "mechanism": "hydrolysis, in which the metal's uptake of water isn't counted as a step of its own", "lowest_path_found": [{"point": "the reactants' complex", "molecules": "Zn₂H₁₅O₉⁺ + 2 H₂O", "free_energy_at_25_C_kJ_per_mol": {"ωB97M-V": -59.9, "PBE0-D3(BJ)": -47.9, "r²SCAN-D4": -57.9, "LC-ωPBE-D3(BJ)": -46.8, "ωB97M-V in C-PCM": -79.5}, "energy_without_thermal_terms_by_ωB97M-V_kJ_per_mol": -134.4, "centre": "Zn6", "centre's_charge": 1.55, "centre's_neighbours": [{"atoms": "Zn6–O5", "group": "OH(Zn), which leaves", "length_ang": 2.033, "bond_order": 0.16, "charge": -1.16, "hydrogen_bonds_accepted": 0}, {"atoms": "Zn6–O1", "group": "OH₂", "length_ang": 2.174, "bond_order": 0.1, "charge": -0.8, "hydrogen_bonds_accepted": 0, "angle_from_the_leaving_atom": 176}, {"atoms": "Zn6–O7", "group": "OH₂", "length_ang": 2.148, "bond_order": 0.11, "charge": -0.83, "hydrogen_bonds_accepted": 0, "angle_from_the_leaving_atom": 92}, {"atoms": "Zn6–O8", "group": "OH₂", "length_ang": 2.149, "bond_order": 0.12, "charge": -0.86, "hydrogen_bonds_accepted": 0, "angle_from_the_leaving_atom": 99}, {"atoms": "Zn6–O9", "group": "OH₂", "length_ang": 2.142, "bond_order": 0.11, "charge": -0.84, "hydrogen_bonds_accepted": 0, "angle_from_the_leaving_atom": 88}, {"atoms": "Zn6–O13", "group": "OH₂", "length_ang": 2.198, "bond_order": 0.09, "charge": -0.8, "hydrogen_bonds_accepted": 0, "angle_from_the_leaving_atom": 95}], "imaginary_modes_counted_as_real_per_cm": ["73i"]}, {"point": "saddle 1", "what": "Between the two ends of its descents, Zn6–O5 breaks.", "unstable_mode_per_cm": "93i", "that_mode_mostly_changes": ["O5–Zn6"], "free_energy_at_25_C_kJ_per_mol": {"ωB97M-V": -24.4, "PBE0-D3(BJ)": -11.7, "r²SCAN-D4": -24.9, "LC-ωPBE-D3(BJ)": -8.2, "ωB97M-V in C-PCM": -46.1}, "energy_without_thermal_terms_by_ωB97M-V_kJ_per_mol": -97.1, "centre": "Zn6", "centre's_charge": 1.54, "centre's_neighbours": [{"atoms": "Zn6–O5", "group": "OH(Zn), which leaves", "length_ang": 2.639, "bond_order": 0.04, "charge": -1.07, "hydrogen_bonds_accepted": 1}, {"atoms": "Zn6–O7", "group": "OH₂", "length_ang": 2.094, "bond_order": 0.12, "charge": -0.87, "hydrogen_bonds_accepted": 0, "angle_from_the_leaving_atom": 62}, {"atoms": "Zn6–O8", "group": "OH", "length_ang": 1.927, "bond_order": 0.23, "charge": -1.09, "hydrogen_bonds_accepted": 1, "angle_from_the_leaving_atom": 86}, {"atoms": "Zn6–O9", "group": "OH₂", "length_ang": 2.146, "bond_order": 0.1, "charge": -0.81, "hydrogen_bonds_accepted": 0, "angle_from_the_leaving_atom": 160}, {"atoms": "Zn6–O12", "group": "OH", "length_ang": 1.942, "bond_order": 0.21, "charge": -1.04, "hydrogen_bonds_accepted": 2, "angle_from_the_leaving_atom": 89}]}, {"point": "the products' complex", "molecules": "ZnH₇O₄⁺ + ZnH₆O₄ + 3 H₂O", "free_energy_at_25_C_kJ_per_mol": {"ωB97M-V": -39.1, "PBE0-D3(BJ)": -49.5, "r²SCAN-D4": -45.9, "LC-ωPBE-D3(BJ)": -40.3, "ωB97M-V in C-PCM": -47.0}, "energy_without_thermal_terms_by_ωB97M-V_kJ_per_mol": -115.1, "centre": "Zn6", "centre's_charge": 1.55, "centre's_neighbours": [{"atoms": "Zn6–O5", "group": "OH₂(Zn), which leaves", "length_ang": 3.582, "bond_order": 0, "charge": -0.89, "hydrogen_bonds_accepted": 0}, {"atoms": "Zn6–O7", "group": "OH", "length_ang": 1.951, "bond_order": 0.2, "charge": -1.0, "hydrogen_bonds_accepted": 2}, {"atoms": "Zn6–O8", "group": "OH₂", "length_ang": 2.057, "bond_order": 0.13, "charge": -0.86, "hydrogen_bonds_accepted": 0}, {"atoms": "Zn6–O9", "group": "OH", "length_ang": 1.931, "bond_order": 0.23, "charge": -1.05, "hydrogen_bonds_accepted": 1}, {"atoms": "Zn6–O12", "group": "OH₂", "length_ang": 2.044, "bond_order": 0.14, "charge": -0.84, "hydrogen_bonds_accepted": 0}]}], "barrier": {"at_25_C_kJ_per_mol": {"ωB97M-V": 35.5, "PBE0-D3(BJ)": 36.3, "r²SCAN-D4": 33.0, "LC-ωPBE-D3(BJ)": 38.5, "ωB97M-V in C-PCM": 33.4}, "range_over_the_methods_kJ_per_mol": 5.5, "that_range_as_percent_of_ωB97M-V's_barrier": 16, "by_ωB97M-V_it_runs": "from the reactants' complex to saddle 1", "its_parts_by_ωB97M-V_kJ_per_mol": {"energy_in_a_vacuum": 23.8, "the_continuum": 13.4, "zero_point_energy": -3.1, "thermal_enthalpy": -1.7, "minus_T_times_entropy": 3.0}, "the_same_rise_by_the_structures'_B3LYP-D4_kJ_per_mol": 38.4}, "rates": [{"celsius": 25, "barrier_by_ωB97M-V_kJ_per_mol": 35.5, "log10_of_the_rate_per_second_with_1_mol_per_L_of_etchant": {"ωB97M-V": 6.6, "PBE0-D3(BJ)": 6.4, "r²SCAN-D4": 7.0, "LC-ωPBE-D3(BJ)": 6.0, "ωB97M-V in C-PCM": 6.9}}, {"celsius": 80, "barrier_by_ωB97M-V_kJ_per_mol": 35.9, "log10_of_the_rate_per_second_with_1_mol_per_L_of_etchant": {"ωB97M-V": 7.6, "PBE0-D3(BJ)": 7.4, "r²SCAN-D4": 7.9, "LC-ωPBE-D3(BJ)": 7.1, "ωB97M-V in C-PCM": 7.8}}, {"celsius": 160, "barrier_by_ωB97M-V_kJ_per_mol": 36.6, "log10_of_the_rate_per_second_with_1_mol_per_L_of_etchant": {"ωB97M-V": 8.5, "PBE0-D3(BJ)": 8.4, "r²SCAN-D4": 8.8, "LC-ωPBE-D3(BJ)": 8.2, "ωB97M-V in C-PCM": 8.4}}], "net_reaction": {"about": "That bond's reaction with the neutral reagent, between separate molecules in the continuum with no explicit water, each at 1 mol/L but for water, which is pure. The form of [OH][Zn](<-[OH2])(<-[OH2])[O][Zn]([OH])(<-[OH2])<-[OH2] that is used has OH(Zn) and OH(Zn)(Zn) in place of the named form's O(Zn)(Zn) and OH₂(Zn), since none was found that is clearly lower by ωB97M-V. Against eight measured equilibria, ωB97M-V's net reactions are 28 kJ/mol (109%) too favourable for the four in which HF replaces a borate's OH, and 6 (47%) off on average for the rest.", "smiles": "O + [OH][Zn](<-[OH2])(<-[OH2])[O][Zn]([OH])(<-[OH2])<-[OH2] >> [OH][Zn]([OH])(<-[OH2])<-[OH2] + [OH][Zn]([OH])(<-[OH2])<-[OH2]", "free_energy_at_25_C_kJ_per_mol": {"ωB97M-V": 50.4, "PBE0-D3(BJ)": 60.0, "r²SCAN-D4": 62.1, "LC-ωPBE-D3(BJ)": 56.1, "CCSD(T)": 42.8, "ωB97M-V in C-PCM": 75.9}, "energy_without_thermal_terms_by_ωB97M-V_kJ_per_mol": 92.9}, "starts_in_the_search": 10968, "series": ["Zn(OH)(H₂O)₂ bound to a metal through O, in which what changes is the group that leaves", "Zn(OH)(H₂O)₂–OZn(OH)(H₂O)₂ with each etchant"], "structures_ang": {"the separate cluster": ["O -0.605 -3.624 -0.699", "Zn -0.295 -1.828 -0.171", "O -1.988 -0.972 0.653", "O 0.930 -1.546 1.468", "O 0.403 -0.329 -1.268", "Zn 0.330 1.320 -0.140", "O -1.556 1.515 0.321", "O 0.944 2.981 -1.228", "O 1.636 0.887 1.240", "H 0.027 -3.891 -1.382", "H -2.810 -1.234 0.212", "H -1.909 0.059 0.555", "H 1.707 -2.126 1.479", "H 1.834 2.918 -1.614", "H -1.686 2.044 1.121", "H -0.098 -0.233 -2.091", "H 0.359 3.230 -1.963", "H 1.492 1.397 2.049", "H 1.285 -0.569 1.457"], "the reactants' complex": ["O 2.882 -0.576 -1.399", "Zn -1.688 0.837 0.719", "O -2.318 -0.753 -0.227", "O -1.115 2.388 -0.320", "O -0.017 0.172 1.552", "Zn 1.342 -0.251 0.100", "O 1.297 -2.347 0.564", "O -0.008 -0.613 -1.533", "O 1.451 1.854 -0.283", "O -0.756 1.686 -2.852", "O -3.121 1.427 2.105", "O -1.297 -2.904 0.909", "O 3.083 -0.048 1.427", "H 3.730 -0.885 -1.043", "H -3.175 -0.692 -0.671", "H 0.344 -2.631 0.670", "H 2.987 0.691 2.050", "H -1.476 3.239 -0.036", "H 1.656 -2.892 -0.152", "H -0.137 0.184 -2.103", "H -0.922 -0.781 -1.161", "H 0.498 2.193 -0.299", "H 1.815 2.051 -1.159", "H -0.945 2.064 -1.944", "H 2.633 -1.228 -2.074", "H -0.065 2.253 -3.225", "H -3.449 0.715 2.680", "H -2.850 2.142 2.705", "H -1.773 -2.140 0.461", "H -1.620 -3.706 0.472", "H 3.206 -0.831 1.988", "H -0.192 -0.621 2.078"], "saddle 1": ["O 1.501 1.173 -0.195", "Zn 0.399 0.428 1.525", "O -1.142 1.861 1.024", "O -0.355 -0.017 3.526", "O -0.714 -0.982 0.672", "Zn -1.057 -0.473 -1.894", "O -2.714 -1.139 -0.801", "O 0.260 -1.846 -2.201", "O -2.016 -0.347 -3.809", "O 1.447 1.987 2.621", "O 2.420 -1.341 -0.847", "O -0.764 1.410 -1.517", "O 2.099 -0.923 1.812", "H 1.974 0.395 -0.569", "H -0.909 2.772 1.257", "H -3.374 -0.442 -0.657", "H -1.222 -0.454 3.491", "H -0.484 0.757 4.098", "H -2.072 -1.122 0.007", "H -0.972 2.001 -2.254", "H 0.435 -1.959 -3.146", "H -2.352 -1.196 -4.143", "H -2.777 0.256 -3.838", "H 1.900 1.672 3.420", "H -0.267 -1.839 0.693", "H 2.146 2.371 2.069", "H 1.608 -1.585 -1.415", "H 3.203 -1.644 -1.329", "H 0.760 1.363 -0.839", "H -1.126 1.819 0.016", "H 2.304 -1.248 0.899", "H 1.862 -1.711 2.325"], "the products' complex": ["O 2.022 0.544 -0.518", "Zn 2.102 -0.274 1.218", "O 0.562 0.390 2.331", "O 3.834 0.078 2.244", "O 1.918 -2.264 1.223", "Zn -1.194 -1.448 -0.350", "O -1.558 -0.212 1.115", "O -0.057 -0.401 -1.707", "O -0.202 -3.032 0.134", "O -3.212 0.884 -2.307", "O 0.713 2.887 -0.446", "O -2.912 -1.593 -1.449", "O -1.951 2.083 -0.246", "H 2.846 0.485 -1.023", "H 0.566 1.352 2.456", "H -0.348 0.154 1.869", "H 4.112 1.008 2.296", "H 3.859 -0.257 3.157", "H -2.264 -0.514 1.704", "H 0.797 -0.026 -1.287", "H -0.545 0.365 -2.048", "H 0.006 -3.584 -0.634", "H 1.031 -2.619 0.764", "H -2.750 1.056 -3.142", "H 1.957 -2.668 2.104", "H -2.707 1.393 -1.612", "H 0.942 3.396 -1.237", "H 1.259 2.055 -0.502", "H -2.867 -2.219 -2.189", "H -3.079 -0.685 -1.853", "H -1.026 2.400 -0.376", "H -1.853 1.266 0.313"]}, "run_times": ["search by a learned potential (OrbMol-v2) plus a model of solvation (32 atoms): 920 s on 32 vCPUs (AMD EPYC).", "convergence of saddles, with the descents to their ends, by B3LYP-D4 in C-PCM water, in PySCF, 2 runs (32 atoms): 394 to 925 s each on 16 vCPUs (AMD EPYC, Intel Xeon).", "relaxation of the lowest candidates by B3LYP-D4 in C-PCM water, in PySCF, 5 runs (32 atoms): 282 to 714 s each on 16 vCPUs (AMD EPYC, Intel Xeon).", "search by a learned potential (OrbMol-v2) plus a model of solvation, 8 runs (11 to 32 atoms): 84 to 884 s each on 16 vCPUs (AMD EPYC, Intel Xeon).", "vibrations by B3LYP-D4 in C-PCM water, in PySCF, 4 runs (32 atoms): 1,151 to 1,565 s each on 32 vCPUs (AMD EPYC, Intel Xeon).", "def2-TZVPD single points in PySCF, in four functionals in SMD water, and in ωB97M-V also in C-PCM and a vacuum, 6 runs (32 atoms): 819 to 1,560 s each on 8 vCPUs (AMD EPYC, Intel Xeon).", "relaxation of the lowest candidates by B3LYP-D4 in C-PCM water, in PySCF (19 atoms): 254 s on 8 vCPUs (AMD EPYC).", "vibrations by B3LYP-D4 in C-PCM water, in PySCF (19 atoms): 961 s on 16 vCPUs (AMD EPYC).", "relaxation of the lowest candidates by B3LYP-D4 in C-PCM water, in PySCF, 3 runs (3 to 13 atoms): 17 to 191 s each on 4 vCPUs (AMD EPYC).", "vibrations by B3LYP-D4 in C-PCM water, in PySCF, 3 runs (3 to 13 atoms): 7 to 200 s each on 4 vCPUs (AMD EPYC, Intel Xeon).", "search by a learned potential (OrbMol-v2) plus a model of solvation (3 atoms): 10 s on 4 vCPUs (AMD EPYC).", "def2-TZVPD single points in PySCF, in four functionals in SMD water, and in ωB97M-V also in C-PCM and a vacuum, 4 runs (3 to 19 atoms): 18 to 429 s each on 4 vCPUs (AMD EPYC)."]}